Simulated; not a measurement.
{"formula": "In4Se3", "space_group": "Pnnm", "property": "relaxed structure and ground state", "method": {"name": "revPBE", "program": "dft", "in_general": "The crystal is relaxed with density functional theory in a plane-wave PAW code, using revPBE, a GGA functional, with spin. DFT starts from a learned potential's guess (PET-MAD or PET-OMat) where that lies near the starting structure, and from the starting structure too where the guess goes far. A few collinear magnetic orders are tried wherever a moment survives, and the relaxation keeps the starting symmetry unless such an order lowers it. All this is at 0 K, for perfectly ordered crystals, without zero-point energy, spin–orbit coupling, a Hubbard U or long-range dispersion forces."}, "values": {"volume_Å3_per_atom": 31.13, "density_g_per_cm3": 5.3, "formation_energy_eV_per_atom": -0.413, "band_gap_eV": 0.34, "least_direct_gap_eV": 0.34, "magnetic_order": "none"}, "structure": {"cell": {"a": 12.746, "b": 16.326, "c": 4.189}, "sites": [["In", "4g", 0.032, 0.1927, 0], ["In", "4g", 0.1145, 0.4263, 0], ["In", "4g", 0.1462, 0.0432, 0], ["In", "4g", 0.1582, 0.711, 0], ["Se", "4g", 0.3478, 0.4401, 0], ["Se", "4g", 0.3496, 0.1024, 0], ["Se", "4g", 0.3559, 0.773, 0]], "relaxed_in": "revPBE", "starting_structure": "a calculated one from the Materials Project", "before_relaxation": {"space_group": "Pnnm", "cell": {"a": 12.485, "b": 15.579, "c": 4.115}, "sites": [["In", "4g", 0.0263, 0.188, 0], ["In", "4g", 0.1069, 0.4247, 0], ["In", "4g", 0.1439, 0.0361, 0], ["In", "4g", 0.1603, 0.7108, 0], ["Se", "4g", 0.343, 0.4293, 0], ["Se", "4g", 0.3472, 0.0988, 0], ["Se", "4g", 0.3599, 0.7705, 0]]}}, "notes_on_the_results": {"notes": ["Relaxed In₄Se₃: space group Pnnm, 28 atoms in the primitive cell, 31.13 Å³ per atom, 5.30 g/cm³", "Neighbours: In1 has 2 In at 2.84 and 2.89 Å and 2 Se at 2.85 Å [2 more Se at 3.82 Å]. In2 has 3 Se (1 at 2.98 and 2 at 3.29 Å) [InSe₃, with angles of 79 and 87°; 2 more Se at 3.59 Å]. In3 and In4 have 3 Se at 2.69 to 2.77 Å and 1 In at 2.84 to 2.89 Å [InSe₃, with angles of 99, 101, 102 and 106°]. Se1 has 3 In (2 at 2.69 and 1 at 2.98 Å). Se2 has 3 In (2 at 2.75 and 1 at 2.77 Å). Se3 has 5 In (1 at 2.72, 2 at 2.85 and 2 at 3.29 Å).", "Formation energy: −0.413 eV per atom, from tetragonal In (space group I4/mmm) and trigonal Se (space group P3_121).", "Magnetism: no moments survive from a start with parallel spins.", "Band gap (revPBE): 0.34 eV, direct, at Γ."]}, "run_times": {"this_calculation": ["revPBE single point, 3 runs (28 atoms, 12 k-points): from 13 s (light settings) to 49 s (spin-polarised) on 4 vCPUs (AMD EPYC), summing to 83 s.", "revPBE relaxation, 2 runs (28 atoms): 29 s (60 k-points, 2 steps) and 51 s (24 k-points, 11 steps) on 16 vCPUs (AMD EPYC).", "revPBE single point with band energies (28 atoms, 28 k-points, bands at 70 k-points): 51 s on 16 vCPUs (AMD EPYC).", "revPBE single point with band energies (28 atoms, 28 k-points, bands at 4 k-points): 22 s on 4 vCPUs (AMD EPYC).", "Together these used 42 vCPU-minutes."]}}